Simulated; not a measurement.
{"formula": "SiC", "space_group": "P6_3mc", "property": "a dopant's or impurity's charge states, levels and formation energy", "of": {"defect": "La on C's site", "site": ["C", "2b", "1/3", "2/3", 0.4381]}, "series": ["Guests on C's site in SiC (P6_3mc)", "La on C's site in different crystals"], "results": {"r²SCAN": {"method": {"name": "r²SCAN supercell at one k-point, searched from several starting structures in PBEsol, corrected for its size, and set against HSE06's band edges, with the energies of the states that are stable or nearly so from a larger supercell of 184 atoms", "program": "VASP 6.6.1 for the supercells and the alignment of the band edges, and our DFT code for the host's permittivities, gap in HSE06 and competing phases, with our own scripts for the search, the relaxations and the size correction", "known_error": "As it's run here, 23 levels of single acceptors were 0.20 eV from measured ones on average, or 48% of their mean depth, and mostly too deep. It gave no value for 1 more, which may be the harder ones. The tests of the method as it's run here weren't blind: the calculation, and our rules for which values count, were refined after results on those cases had been seen, though nothing was fitted to them. With earlier builds and no larger supercell, a blind test missed our pass mark on 15 acceptors, whose depths were 0.20 eV from measured ones on average (75% of the mean depth), and mostly too large. Formation energies were checked only for 8 interstitial 3d metals in Si, and were 0.43 eV (16%) from measured ones on average, and mostly too low.", "formation_energies": "They are VASP's, all lowered by 0.10 eV, which is our DFT code's difference from it on single points at a charge of +2, each with its own elements. That is because VASP's PAW files here are lighter."}, "values": {"host_band_gap_in_HSE06_eV": 3.14, "stable_charges": [5, 4, 3, 2, 1, 0, -1], "transition_levels": [{"charges": "+5/+4", "above_valence_band_eV": 0.24, "below_conduction_band_eV": 2.9}, {"charges": "+4/+3", "above_valence_band_eV": 0.51, "below_conduction_band_eV": 2.63}, {"charges": "+3/+2", "above_valence_band_eV": 0.99, "below_conduction_band_eV": 2.15}, {"charges": "+2/+1", "above_valence_band_eV": 1.78, "below_conduction_band_eV": 1.35}, {"charges": "+1/0", "above_valence_band_eV": 2.0, "below_conduction_band_eV": 1.14}, {"charges": "0/-1", "above_valence_band_eV": 2.34, "below_conduction_band_eV": 0.8}], "formation_energy_with_fermi_level_at_valence_band_top_eV": {"+6": 8.05, "+5": 7.68, "+4": 7.92, "+3": 8.42, "+2": 9.41, "+1": 11.2, "0": 13.2, "-1": 15.54, "-2": 19.02}, "formation_energy_with_fermi_level_in_mid_gap_eV": 12.55, "growth_for_these_energies": {"favours_the_defect": "most", "chemical_potentials_from_elements_at_0_K_eV": {"La": -1.03, "C": -0.01}, "in_equilibrium_with": ["solid LaC₄ from our own calculations", "solid La₃Si₄ from Alexandria"]}, "unpaired_electrons": {"+5": null, "+4": 1, "+3": null, "+2": null, "+1": null, "0": 1, "-1": 0}, "capture_of_a_carrier": {"charge_before": -1, "captures": "hole", "zero_phonon_line_eV": 2.34, "relaxation_energy_eV": 0.23, "mean_phonon_energy_meV": 81, "huang_rhys_factor": 2.9, "classical_barrier_to_nonradiative_capture_eV": 4.78, "emission_peak_if_radiative_eV": 2.11, "emission_width_at_300_K_eV": 0.34}}, "bader_charges": {"method": "Bader's partition of r²SCAN's density in our DFT code, on VASP's structures and spins, in units of e. They are usually much smaller than formal charges.", "by_the_cell's_charge": {"+5": {"guest": 1.56, "atom_that_it_replaces": -2.89, "nearest_neighbours": [{"element": "Si", "count": 4, "mean_charge": 2.55, "in_the_perfect_crystal": 2.89}, {"element": "C", "count": 5, "mean_charge": -2.87, "in_the_perfect_crystal": -2.89}]}, "+4": {"guest": 1.5, "atom_that_it_replaces": -2.89, "nearest_neighbours": [{"element": "Si", "count": 5, "mean_charge": 2.52, "in_the_perfect_crystal": 2.89}, {"element": "C", "count": 7, "mean_charge": -2.88, "in_the_perfect_crystal": -2.89}]}, "+3": {"guest": 1.21, "atom_that_it_replaces": -2.89, "nearest_neighbours": [{"element": "Si", "count": 6, "mean_charge": 2.49, "in_the_perfect_crystal": 2.89}, {"element": "C", "count": 4, "mean_charge": -2.87, "in_the_perfect_crystal": -2.89}]}, "+2": {"guest": 1.34, "atom_that_it_replaces": -2.89, "nearest_neighbours": [{"element": "Si", "count": 7, "mean_charge": 2.5, "in_the_perfect_crystal": 2.89}, {"element": "C", "count": 4, "mean_charge": -2.89, "in_the_perfect_crystal": -2.89}]}, "+1": {"guest": 1.32, "atom_that_it_replaces": -2.89, "nearest_neighbours": [{"element": "Si", "count": 7, "mean_charge": 2.43, "in_the_perfect_crystal": 2.89}, {"element": "C", "count": 5, "mean_charge": -2.9, "in_the_perfect_crystal": -2.89}]}, "0": {"guest": 1.3, "atom_that_it_replaces": -2.89, "nearest_neighbours": [{"element": "Si", "count": 7, "mean_charge": 2.35, "in_the_perfect_crystal": 2.89}, {"element": "C", "count": 6, "mean_charge": -2.91, "in_the_perfect_crystal": -2.89}]}, "−1": {"guest": 1.3, "atom_that_it_replaces": -2.89, "nearest_neighbours": [{"element": "Si", "count": 7, "mean_charge": 2.27, "in_the_perfect_crystal": 2.89}, {"element": "C", "count": 6, "mean_charge": -2.92, "in_the_perfect_crystal": -2.89}]}}}, "second_code": {"method": "Our DFT code repeated the stable states in r²SCAN as single points on VASP's structures and spins, with its own PAW files and its own energies of the elements. It then searched each for a lower electronic state, with the spin free and the atoms held. The structures, the band edges, any change in a larger supercell and any hydrogen-like estimate are taken from the first calculation, so those aren't checked.", "levels_above_valence_band": {"(+5/+4)": {"VASP_eV": 0.24, "dft_eV": 0.28, "difference_as_percent_of_the_gap": 1.4}, "(+4/+3)": {"VASP_eV": 0.51, "dft_eV": 0.54, "difference_as_percent_of_the_gap": 1.1}, "(+3/+2)": {"VASP_eV": 0.99, "dft_eV": 0.92, "difference_as_percent_of_the_gap": -2.4}, "(+2/+1)": {"VASP_eV": 1.78, "dft_eV": 1.88, "difference_as_percent_of_the_gap": 2.9}, "(+1/0)": {"VASP_eV": 2.0, "dft_eV": 2.0, "difference_as_percent_of_the_gap": -0.1}, "(0/−1)": {"VASP_eV": 2.34, "dft_eV": 2.33, "difference_as_percent_of_the_gap": -0.4}}, "formation_energy_from_the_elements_in_mid_gap": {"VASP_eV": 11.64, "dft_eV": 11.54, "difference_as_percent": -0.9}, "search_by_charge": {"+5": "It found no state more than 0.05 eV lower.", "+4": "It found no state more than 0.05 eV lower.", "+3": "It found no state more than 0.05 eV lower.", "+2": "It found no state more than 0.05 eV lower.", "+1": "It found no state more than 0.05 eV lower.", "0": "It found no state more than 0.05 eV lower.", "−1": "It found no state more than 0.05 eV lower."}}, "g0w0": {"method": "Our DFT code ran G₀W₀ from r²SCAN, without spin–orbit coupling, on the host's own cell, with a k-mesh of 6×6×2, and on the defect's closed shells, with the supercell's 96 sites and one k-point. A closed shell's quasiparticle gives the level with the atoms held, and our own code corrects that for the cell's size, taking its charge as a point. VASP's energy of the relaxation that follows is added where an electron leaves, and subtracted where one arrives. A level that takes several electrons at once is the mean of its steps. These levels weren't converged in the cell's size or checked against measurements, and a d or f level can depend strongly on the functional from which G₀W₀ starts.", "host's_gap_eV": 3.47, "levels": {"(+5/+4)": {"r²SCAN's_level_as_percent_of_HSE06's_gap": 8, "G₀W₀'s_level_above_its_valence_band_eV": 0.23, "as_percent_of_its_gap": 7, "steps": [{"from_charge": 5, "to_charge": 4, "G₀W₀'s_level_with_the_atoms_held_eV": 0.46, "r²SCAN's_relaxation_energy_in_the_first_supercell_eV": 0.38, "change_in_a_larger_supercell_eV": 0.16}]}, "(+4/+3)": {"r²SCAN's_level_as_percent_of_HSE06's_gap": 16, "G₀W₀'s_level_above_its_valence_band_eV": 0.43, "as_percent_of_its_gap": 12, "steps": [{"from_charge": 3, "to_charge": 4, "G₀W₀'s_level_with_the_atoms_held_eV": 0.01, "r²SCAN's_relaxation_energy_in_the_first_supercell_eV": 0.36, "change_in_a_larger_supercell_eV": 0.06}]}, "(+3/+2)": {"r²SCAN's_level_as_percent_of_HSE06's_gap": 32, "G₀W₀'s_level_above_its_valence_band_eV": 1.06, "as_percent_of_its_gap": 31, "steps": [{"from_charge": 3, "to_charge": 2, "G₀W₀'s_level_with_the_atoms_held_eV": 1.51, "r²SCAN's_relaxation_energy_in_the_first_supercell_eV": 0.34, "change_in_a_larger_supercell_eV": -0.11}]}, "(0/−1)": {"r²SCAN's_level_as_percent_of_HSE06's_gap": 75, "G₀W₀'s_level_above_its_valence_band_eV": 2.44, "as_percent_of_its_gap": 70, "steps": [{"from_charge": -1, "to_charge": 0, "G₀W₀'s_level_with_the_atoms_held_eV": 2.43, "r²SCAN's_relaxation_energy_in_the_first_supercell_eV": 0.21, "change_in_a_larger_supercell_eV": -0.2}]}}}}, "HSE06": {"method": {"name": "HSE06 supercell at one k-point, with the atoms relaxed from where r²SCAN left them after a search in PBEsol, and corrected for its size, with r²SCAN's changes of energy in a larger supercell of 184 atoms", "program": "Our DFT code, after the semilocal runs in VASP 6.6.1, with our own scripts for the search, the relaxations and the size correction", "known_error": "As it's run here, 22 levels of single acceptors were 0.12 eV from measured ones on average, or 29% of their mean depth. It gave no value for 2 more, which may be the harder ones. The tests of the method as it's run here weren't blind: the calculation, and our rules for which values count, were refined after results on those cases had been seen, though nothing was fitted to them."}, "values": {"host_band_gap_eV": 3.14, "stable_charges": [5, 3, 2, 1, 0, -1], "further_charges_may_be_stable": true, "transition_levels": [{"charges": "+5/+3", "above_valence_band_eV": 0.25, "below_conduction_band_eV": 2.88}, {"charges": "+3/+2", "above_valence_band_eV": 0.96, "below_conduction_band_eV": 2.18}, {"charges": "+2/+1", "above_valence_band_eV": 1.71, "below_conduction_band_eV": 1.43}, {"charges": "+1/0", "above_valence_band_eV": 1.96, "below_conduction_band_eV": 1.18}, {"charges": "0/-1", "above_valence_band_eV": 2.22, "below_conduction_band_eV": 0.92}]}}, "DD-RSH-CAM": {"method": {"name": "DD-RSH-CAM supercell at one k-point, with the atoms relaxed from where r²SCAN left them after a search in PBEsol, and corrected for its size, with r²SCAN's changes of energy in a larger supercell of 184 atoms", "program": "Our DFT code, after the semilocal runs in VASP 6.6.1, with our own scripts for the search, the relaxations and the size correction", "known_error": "As it's run here, 20 levels of single acceptors were 0.53 eV from measured ones on average, or 122% of their mean depth, and mostly too deep. We count that as a miss. It gave no value for 4 more, which may be the harder ones. The tests of the method as it's run here weren't blind: the calculation, and our rules for which values count, were refined after results on those cases had been seen, though nothing was fitted to them."}, "values": {"host_band_gap_eV": 3.34, "stable_charges": [5, 3, 2, 1, 0, -1], "further_charges_may_be_stable": true, "transition_levels": [{"charges": "+5/+3", "above_valence_band_eV": 0.39, "below_conduction_band_eV": 2.95}, {"charges": "+3/+2", "above_valence_band_eV": 1.1, "below_conduction_band_eV": 2.24}, {"charges": "+2/+1", "above_valence_band_eV": 1.83, "below_conduction_band_eV": 1.51}, {"charges": "+1/0", "above_valence_band_eV": 2.08, "below_conduction_band_eV": 1.26}, {"charges": "0/-1", "above_valence_band_eV": 2.37, "below_conduction_band_eV": 0.97}], "capture_of_a_carrier": {"charge_before": -1, "captures": "hole", "zero_phonon_line_eV": 2.37, "relaxation_energy_eV": 0.27, "mean_phonon_energy_meV": 80, "huang_rhys_factor": 3.4, "classical_barrier_to_nonradiative_capture_eV": 4.04, "emission_peak_if_radiative_eV": 2.09, "emission_width_at_300_K_eV": 0.36}}}}, "formation_energy_from_the_elements_in_mid_gap": {"about": "The guest comes from its element at 0 K, and any atom that it replaces returns to its own, so no compound limits their chemical potentials. The Fermi level is in the middle of HSE06's gap, and each method has its own lowest charge there. The elements have r²SCAN's structures and magnetic orders in each method, but for weak moments and moves worth under 0.05 eV, and any change that r²SCAN found in a larger supercell is added in each. Unless it's noted otherwise, the r²SCAN and rev-vdW-DF2 values are VASP's, shifted by our DFT code's difference from it on single points in r²SCAN. The HSE06 value comes from the same code and supercells as its levels, with no dispersion forces. The rev-vdW-DF2 value comes from single points in VASP on r²SCAN's structures and spins, at each charge within 0.5 eV of the lowest in r²SCAN. HSE06's and rev-vdW-DF2's formation energies haven't been checked against measurements. HSE06's value rests on elemental La, and a hybrid is poorly suited to a metal with partly filled d bands.", "r²SCAN": {"program": "VASP, shifted towards our DFT code", "charge": 2, "energy_eV": 11.54}, "HSE06": {"program": "our DFT code", "charge": 2, "energy_eV": 11.74, "by_charge_with_fermi_level_at_valence_band_top_eV": {"+5": 7.13, "+3": 7.64, "+2": 8.6, "+1": 10.31, "0": 12.27, "−1": 14.49}}, "rev-vdW-DF2": {"program": "VASP, shifted towards our DFT code", "charge": 2, "energy_eV": 11.23}, "agreement": {"on_the_sign": "they agree", "spread_eV": 0.51, "spread_as_percent_of_the_mean_size": 4}}, "explaining_quantities": {"about": "These are for the first supercell, and the charges that came out stable, except those whose energy is only an estimate. Each functional relaxes from the last one's structure, and stops once it's predicted to gain under 8 meV more (16 in r²SCAN, after its first step), so distances may be a few hundredths of an Å off its own minimum, or still the last one's. One k-point can split bonds that should be equal, by as much as 6% for a soft centre in a narrow gap, and so a splitting of that size doesn't show a real distortion. A guest's move off its site may be false too. Orbitals are Kohn–Sham ones at the supercell's one k-point, which misses the band edges, and count from that functional's own valence-band top with no correction for the cell's charge, so they aren't transition levels. The nearest atoms needn't all be bonded.", "host_band_edges_on_r²SCAN's_structure_with_the_mean_potentials_aligned": {"r²SCAN": {"valence_band_top_eV": 0.0, "conduction_band_bottom_eV": 2.61}, "HSE06": {"valence_band_top_eV": -0.48, "conduction_band_bottom_eV": 2.66}}, "host_static_permittivity_in_r²SCAN_principal_values": [9.8, 9.8, 10.4], "r²SCAN": {"moments_and_shares": "within VASP's atomic spheres", "nearest_atoms_of_the_replaced_atom_Å": {"Si": [1.88, 1.88, 1.88, 1.89]}, "by_charge": {"+5": {"is_settled": false, "nearest_atoms_Å": {"Si": [2.59, 2.6, 2.8, 2.85, 3.21], "C": [2.73, 2.74, 2.88, 2.88, 2.95, 3.18, 3.2]}, "guest_off_its_site_Å": 0.44, "largest_move_of_a_host_atom_Å": 0.92, "the_cell's_moment_μB": 0, "highest_filled_orbital": {"eV": 0.61, "percent_on_the_guest": 23}, "lowest_empty_orbital": {"eV": 1.31, "percent_on_the_guest": 33}}, "+4": {"nearest_atoms_Å": {"Si": [2.62, 2.62, 2.7, 2.81, 3.16], "C": [2.66, 2.67, 2.73, 3.05, 3.05, 3.17, 3.18]}, "guest_off_its_site_Å": 0.54, "largest_move_of_a_host_atom_Å": 0.91, "the_cell's_moment_μB": 1, "moment_on_the_guest_μB": 0.17, "highest_filled_orbital": {"eV": 0.85, "percent_on_the_guest": 16}, "lowest_empty_orbital": {"eV": 1.44, "percent_on_the_guest": 24}}, "+3": {"is_settled": false, "nearest_atoms_Å": {"Si": [2.49, 2.49, 2.76, 2.79, 2.91, 2.92], "C": [2.59, 2.59, 2.6, 2.6, 3.06]}, "guest_off_its_site_Å": 0.91, "largest_move_of_a_host_atom_Å": 1.01, "the_cell's_moment_μB": 0, "highest_filled_orbital": {"eV": 0.72, "percent_on_the_guest": 20}, "lowest_empty_orbital": {"eV": 1.63, "percent_on_the_guest": 36}}, "+2": {"is_settled": false, "nearest_atoms_Å": {"Si": [2.61, 2.66, 2.66, 2.75, 3.09, 3.09, 3.16], "C": [2.64, 2.65, 2.76, 2.76, 3.19]}, "guest_off_its_site_Å": 0.66, "largest_move_of_a_host_atom_Å": 0.93, "the_cell's_moment_μB": 1, "moment_on_the_guest_μB": 0.04, "highest_filled_orbital": {"eV": 1.18, "percent_on_the_guest": 19}, "lowest_empty_orbital": {"eV": 1.73, "percent_on_the_guest": 14}}, "+1": {"is_settled": false, "nearest_atoms_Å": {"Si": [2.61, 2.67, 2.68, 2.76, 3.09, 3.09, 3.16], "C": [2.65, 2.65, 2.77, 2.77, 3.17]}, "guest_off_its_site_Å": 0.67, "largest_move_of_a_host_atom_Å": 0.94, "the_cell's_moment_μB": 2, "moment_on_the_guest_μB": 0.09, "highest_filled_orbital": {"eV": 1.51, "percent_on_the_guest": 10}, "lowest_empty_orbital": {"eV": 1.99, "percent_on_the_guest": 20}}, "0": {"nearest_atoms_Å": {"Si": [2.62, 2.67, 2.67, 2.74, 3.06, 3.07, 3.16], "C": [2.64, 2.64, 2.73, 2.73, 3.18]}, "guest_off_its_site_Å": 0.69, "largest_move_of_a_host_atom_Å": 0.97, "the_cell's_moment_μB": 1, "moment_on_the_guest_μB": 0.04, "highest_filled_orbital": {"eV": 1.57, "percent_on_the_guest": 10}, "lowest_empty_orbital": {"eV": 2.11, "percent_on_the_guest": 16}}, "-1": {"nearest_atoms_Å": {"Si": [2.62, 2.69, 2.69, 2.74, 3.08, 3.08], "C": [2.65, 2.65, 2.75, 2.75, 3.15, 3.16]}, "guest_off_its_site_Å": 0.67, "largest_move_of_a_host_atom_Å": 0.97, "the_cell's_moment_μB": 0, "highest_filled_orbital": {"eV": 1.8, "percent_on_the_guest": 10}, "lowest_empty_orbital": {"eV": 2.71, "percent_on_the_guest": 42}}}}, "HSE06": {"moments_and_shares": "Hirshfeld's and Voronoi's, in our DFT code", "nearest_atoms_of_the_replaced_atom_Å": {"Si": [1.88, 1.88, 1.88, 1.89]}, "by_charge": {"+5": {"nearest_atoms_Å": {"Si": [2.57, 2.57, 2.81, 2.89, 3.17], "C": [2.7, 2.71, 2.84, 2.85, 2.94]}, "guest_off_its_site_Å": 0.48, "largest_move_of_a_host_atom_Å": 0.91, "the_cell's_moment_μB": 0, "highest_filled_orbital": {"eV": 0.92, "percent_on_the_guest": 13}, "lowest_empty_orbital": {"eV": 2.0, "percent_on_the_guest": 14}}, "+3": {"nearest_atoms_Å": {"Si": [2.48, 2.48, 2.76, 2.81, 2.89, 2.9], "C": [2.58, 2.58, 2.58, 2.59, 3.04]}, "guest_off_its_site_Å": 0.92, "largest_move_of_a_host_atom_Å": 0.99, "the_cell's_moment_μB": 0, "highest_filled_orbital": {"eV": 0.98, "percent_on_the_guest": 11}, "lowest_empty_orbital": {"eV": 2.35, "percent_on_the_guest": 17}}, "+2": {"nearest_atoms_Å": {"Si": [2.6, 2.67, 2.67, 2.73, 3.08, 3.08, 3.17], "C": [2.64, 2.64, 2.73, 2.73, 3.19]}, "guest_off_its_site_Å": 0.67, "largest_move_of_a_host_atom_Å": 0.95, "the_cell's_moment_μB": 1, "moment_on_the_guest_μB": 0.05, "highest_filled_orbital": {"eV": 1.25, "percent_on_the_guest": 6}, "lowest_empty_orbital": {"eV": 2.48, "percent_on_the_guest": 9}}, "+1": {"nearest_atoms_Å": {"Si": [2.6, 2.68, 2.68, 2.73, 3.06, 3.06, 3.18], "C": [2.65, 2.65, 2.7, 2.7, 3.19]}, "guest_off_its_site_Å": 0.69, "largest_move_of_a_host_atom_Å": 0.98, "the_cell's_moment_μB": 0, "highest_filled_orbital": {"eV": 1.59, "percent_on_the_guest": 4}, "lowest_empty_orbital": {"eV": 2.54, "percent_on_the_guest": 8}}, "0": {"nearest_atoms_Å": {"Si": [2.6, 2.69, 2.7, 2.76, 3.05, 3.05, 3.15], "C": [2.63, 2.64, 2.71, 2.71, 3.19]}, "guest_off_its_site_Å": 0.71, "largest_move_of_a_host_atom_Å": 0.97, "the_cell's_moment_μB": 1, "moment_on_the_guest_μB": 0.04, "highest_filled_orbital": {"eV": 1.74, "percent_on_the_guest": 4}, "lowest_empty_orbital": {"eV": 2.61, "percent_on_the_guest": 6}}, "-1": {"nearest_atoms_Å": {"Si": [2.63, 2.7, 2.7, 2.74, 3.07, 3.07, 3.15], "C": [2.64, 2.64, 2.74, 2.75, 3.16]}, "guest_off_its_site_Å": 0.69, "largest_move_of_a_host_atom_Å": 0.98, "the_cell's_moment_μB": 0, "highest_filled_orbital": {"eV": 1.95, "percent_on_the_guest": 4}, "lowest_empty_orbital": {"eV": 3.25, "percent_on_the_guest": 16}}}}, "DD-RSH-CAM": {"moments_and_shares": "Hirshfeld's and Voronoi's, in our DFT code", "nearest_atoms_of_the_replaced_atom_Å": {"Si": [1.88, 1.88, 1.88, 1.89]}, "by_charge": {"+5": {"nearest_atoms_Å": {"Si": [2.57, 2.58, 2.81, 2.89, 3.17], "C": [2.7, 2.71, 2.84, 2.85, 2.94, 3.21]}, "guest_off_its_site_Å": 0.48, "largest_move_of_a_host_atom_Å": 0.92, "the_cell's_moment_μB": 0, "highest_filled_orbital": {"eV": 0.88, "percent_on_the_guest": 12}, "lowest_empty_orbital": {"eV": 2.27, "percent_on_the_guest": 13}}, "+3": {"nearest_atoms_Å": {"Si": [2.48, 2.48, 2.79, 2.83, 2.88, 2.88], "C": [2.57, 2.57, 2.58, 2.58, 3.05]}, "guest_off_its_site_Å": 0.94, "largest_move_of_a_host_atom_Å": 0.99, "the_cell's_moment_μB": 0, "highest_filled_orbital": {"eV": 0.95, "percent_on_the_guest": 11}, "lowest_empty_orbital": {"eV": 2.65, "percent_on_the_guest": 16}}, "+2": {"nearest_atoms_Å": {"Si": [2.6, 2.67, 2.67, 2.74, 3.08, 3.08, 3.18], "C": [2.65, 2.65, 2.73, 2.73, 3.19]}, "guest_off_its_site_Å": 0.67, "largest_move_of_a_host_atom_Å": 0.96, "the_cell's_moment_μB": 1, "moment_on_the_guest_μB": 0.05, "highest_filled_orbital": {"eV": 1.25, "percent_on_the_guest": 6}, "lowest_empty_orbital": {"eV": 2.72, "percent_on_the_guest": 8}}, "+1": {"nearest_atoms_Å": {"Si": [2.6, 2.68, 2.68, 2.73, 3.06, 3.06, 3.18], "C": [2.65, 2.65, 2.7, 2.7, 3.19]}, "guest_off_its_site_Å": 0.69, "largest_move_of_a_host_atom_Å": 0.98, "the_cell's_moment_μB": 0, "highest_filled_orbital": {"eV": 1.58, "percent_on_the_guest": 4}, "lowest_empty_orbital": {"eV": 2.79, "percent_on_the_guest": 7}}, "0": {"nearest_atoms_Å": {"Si": [2.62, 2.68, 2.69, 2.74, 3.07, 3.07, 3.16], "C": [2.64, 2.65, 2.73, 2.73, 3.18]}, "guest_off_its_site_Å": 0.69, "largest_move_of_a_host_atom_Å": 0.98, "the_cell's_moment_μB": 1, "moment_on_the_guest_μB": 0.04, "highest_filled_orbital": {"eV": 1.75, "percent_on_the_guest": 4}, "lowest_empty_orbital": {"eV": 2.89, "percent_on_the_guest": 6}}, "-1": {"nearest_atoms_Å": {"Si": [2.63, 2.7, 2.71, 2.74, 3.07, 3.07, 3.16], "C": [2.65, 2.65, 2.75, 2.75, 3.15]}, "guest_off_its_site_Å": 0.68, "largest_move_of_a_host_atom_Å": 0.98, "the_cell's_moment_μB": 0, "highest_filled_orbital": {"eV": 1.96, "percent_on_the_guest": 4}, "lowest_empty_orbital": {"eV": 3.47, "percent_on_the_guest": 16}}}}}, "structure": {"host": {"relaxed_in": "r²SCAN", "relaxed_by": "our DFT code", "cell": {"a": 3.078, "c": 10.077}, "sites": [["Si", "2a", 0, 0, 0], ["Si", "2b", "1/3", "2/3", 0.2501], ["C", "2a", 0, 0, 0.1874], ["C", "2b", "1/3", "2/3", 0.4381]], "starting_structure": "a calculated one from the Alexandria database"}, "defect_in_r²SCAN": {"supercell_vectors_Å": [[0.0, 0.0, 10.077], [9.233, 5.331, 0.0], [0.0, 10.662, 0.0]], "the_16_nearest_atoms_from_the_guest_by_charge_Å": {"+5, not settled": [["Si", -2.05, 1.48, 0.54], ["Si", 0.27, -2.53, 0.54], ["C", -1.32, 1.01, 2.17], ["C", 0.22, -1.66, 2.16], ["Si", 2.39, 1.37, 0.5], ["Si", 0.24, 0.13, -2.84], ["C", -2.85, 0.11, -0.36], ["C", -1.32, -2.54, -0.36], ["C", 1.75, 1.0, 2.15], ["C", -1.32, 2.87, -0.38], ["C", 1.83, -2.59, -0.38], ["Si", -1.36, -0.79, 2.8], ["Si", -2.87, -1.66, 0.3], ["C", -1.32, 1.03, -2.88], ["C", 1.76, 2.81, -0.38], ["C", 0.23, -1.67, -2.88]], "+4": [["Si", -2.19, 1.38, 0.37], ["Si", 0.11, -2.6, 0.37], ["C", -1.47, 0.94, 2.01], ["C", 0.08, -1.75, 2.01], ["Si", 2.32, 1.33, 0.35], ["C", 1.62, 0.93, 2.0], ["Si", 0.1, 0.05, -2.81], ["C", -3.0, 0.03, -0.54], ["C", -1.47, -2.62, -0.54], ["Si", -1.5, -0.87, 2.65], ["C", -1.45, 2.76, -0.55], ["C", 1.67, -2.65, -0.55], ["C", 1.62, 2.74, -0.55], ["C", 3.19, 0.03, -0.55], ["Si", 0.08, 1.87, 2.64], ["Si", 1.66, -0.87, 2.64]], "+3, not settled": [["Si", -1.7, 1.78, 0.39], ["Si", 0.69, -2.36, 0.4], ["C", -0.95, -2.36, -0.51], ["C", -2.52, 0.36, -0.51], ["C", -0.99, 1.26, 2.04], ["C", 0.59, -1.48, 2.05], ["Si", 2.38, 1.38, -0.05], ["Si", 0.81, 0.47, -2.63], ["Si", -2.52, -1.45, 0.13], ["Si", -0.98, -0.56, 2.69], ["C", 2.1, 1.22, 1.85], ["C", 2.24, -2.37, -0.54], ["C", -0.93, 3.13, -0.54], ["C", 0.67, -1.38, -3.01], ["C", -0.86, 1.27, -3.01], ["Si", 2.17, -0.55, 2.59]], "+2, not settled": [["Si", 0.56, 0.32, -2.53], ["C", -2.61, 0.28, 0.3], ["C", -1.06, -2.4, 0.3], ["Si", -1.72, 1.61, 1.23], ["Si", 0.54, -2.29, 1.23], ["Si", 2.21, 1.27, 1.03], ["C", -1.06, 1.19, -2.25], ["C", 0.51, -1.52, -2.25], ["Si", -2.61, 0.28, -1.63], ["Si", -1.06, -2.41, -1.63], ["Si", -2.61, -1.51, 0.96], ["C", -1.03, 3.01, 0.28], ["C", 2.1, -2.4, 0.28], ["C", -1.02, 1.17, 2.85], ["C", 0.51, -1.47, 2.85], ["C", 2.12, 1.22, -2.25]], "+1, not settled": [["Si", 0.56, 0.32, -2.53], ["C", -2.62, 0.27, 0.29], ["C", -1.07, -2.41, 0.29], ["Si", -1.73, 1.61, 1.24], ["Si", 0.53, -2.31, 1.24], ["Si", 2.21, 1.27, 1.04], ["C", -1.06, 1.19, -2.26], ["C", 0.5, -1.52, -2.26], ["Si", -2.61, 0.28, -1.63], ["Si", -1.06, -2.41, -1.63], ["Si", -2.61, -1.51, 0.95], ["C", -1.01, 3.0, 0.27], ["C", 2.09, -2.38, 0.27], ["C", -1.01, 1.17, 2.87], ["C", 0.51, -1.47, 2.87], ["C", 2.11, 1.22, -2.24]], "0": [["Si", 0.56, 0.32, -2.53], ["C", -2.61, 0.27, 0.32], ["C", -1.07, -2.4, 0.32], ["Si", -1.71, 1.61, 1.27], ["Si", 0.54, -2.29, 1.26], ["C", -1.07, 1.2, -2.21], ["C", 0.51, -1.53, -2.21], ["Si", 2.2, 1.26, 1.04], ["Si", -2.6, 0.29, -1.6], ["Si", -1.04, -2.4, -1.6], ["Si", -2.6, -1.5, 0.97], ["C", -1.0, 3.01, 0.29], ["C", 2.11, -2.37, 0.29], ["C", -1.0, 1.18, 2.9], ["C", 0.52, -1.46, 2.9], ["C", 2.14, 1.23, -2.21]], "-1": [["Si", 0.55, 0.31, -2.54], ["C", -2.62, 0.26, 0.3], ["C", -1.09, -2.4, 0.29], ["Si", -1.74, 1.61, 1.26], ["Si", 0.53, -2.31, 1.26], ["Si", 2.2, 1.26, 1.03], ["C", -1.08, 1.19, -2.23], ["C", 0.5, -1.54, -2.23], ["Si", -2.61, 0.29, -1.6], ["Si", -1.05, -2.41, -1.6], ["C", -0.98, 2.98, 0.27], ["C", 2.09, -2.35, 0.27], ["Si", -2.61, -1.51, 0.96], ["C", -1.0, 1.17, 2.9], ["C", 0.52, -1.46, 2.9], ["C", 2.13, 1.23, -2.21]]}}}, "notes": {"on all the methods": ["Charges from +7 to −3 were calculated, in a supercell of 96 atoms whose images lie 10.1 Å apart. There, at one mean-value k-point, away from Γ, VASP relaxed 208 defect structures with PBEsol, and then, with r²SCAN, the best at each charge that the defect held. A relaxation stops, often at its first step in the second functional, once it is predicted to gain under 4 meV more in the first or 8 meV in the second (16 after its first step), and that gain is counted. One that runs out of steps may have up to 50 meV left. The size correction (after Kumagai and Oba) uses a static permittivity of 9.8 to 10.4 by axis. Of the structures in PBEsol, 100 began from random distortions on the reported site, at charges of +6, +5, +4, +3, +2, +1, 0, −1 and −2. Where PBEsol left other forms near the best there, the lowest few were relaxed in r²SCAN too. Last, four in PBEsol began from the best structure of a nearby charge. That stage, with its finds carried to nearby charges, lowered the first supercell's own state by 0.13 eV at +3. Each of two sites of C had its own search through the charges. The numbers here are for the site C2, on which the defect costs least in r²SCAN, to within 0.05 eV, at a charge of 0.", "The levels on the other site are only for information, and are from r²SCAN's energies in the first supercell, counted from HSE06's valence-band top. On C1 it costs 0.68 eV less in mid-gap, and has (+5/+4) at 0.25 eV; (+4/+3) at 0.73 eV; (+3/+2) at 1.32 eV; (+2/+1) at 1.99 eV; (+1/−1) at 2.74 eV.", "Only the nearest neighbours are listed, so longer bonds may be left out.", "An element's sites are numbered in the order in which the structure lists them.", "Every value leaves out spin–orbit coupling, which in r²SCAN hardly changes the host's gap.", "The host was relaxed with its symmetry kept. On a coarser k-mesh that both codes took, VASP's gap with the supercell's PAW files differs from our DFT code's in HSE06 by +0.004 eV (+0.1%), and in DD-RSH-CAM by +0.027 eV (+0.8%).", "DD-RSH-CAM's share of exact exchange comes from the electronic permittivity in r²SCAN, and wasn't made self-consistent. Fitted to the screening in the random-phase approximation on r²SCAN's bands, its inverse range is 1.45 Å⁻¹.", "The search can still miss a lower structure. In 91 settled defects of a random sample, twelve further random starting structures at each charge that they held lowered the least energy at some Fermi level by over 0.1 eV in 11, in r²SCAN's first supercell. The median of those falls was 0.4 eV (17% of the gap), and the largest 1.9 eV. Counting unstable charges too, 27 of 424 states fell by over 0.1 eV. This record's values include no such further random structures.", "At a charge of +3, the stage with random starts replaced the search's earlier state, for a gain of under 0.5 eV. That earlier state didn't go on to any larger supercell or hybrid, where it could be the lower. ", "To scale any error here, 0.1 eV is 3.2% of this crystal's gap in HSE06. The tests and other runs of ours that the methods' notes cite mostly used earlier builds of the programs."], "on r²SCAN": ["Aligned by the mean electrostatic potential, HSE06's valence-band top lies 0.48 eV below r²SCAN's, and its conduction-band bottom 0.05 eV above r²SCAN's, whose gap is 2.61 eV with the supercell's settings. Unless it is said below, a deep level stays put while those edges move, so its depth changes by that edge's shift.", "With r²SCAN, VASP also relaxed the states that are stable or nearly so in a larger supercell, of 184 atoms whose images lie 13.0 Å apart, and corrected them likewise. That changed their energies by −0.15 eV at +5, 0.00 eV at +4, +0.06 eV at +3, −0.05 eV at +2, +0.05 eV at +1, +0.02 eV at 0 and −0.18 eV at −1. The results include those changes, while the structures are the first cell's. Any other charge takes the change of the nearest one that was repeated. Counting from the valence-band top, the first cell alone gave (+5/+4) at 0.08 eV; (+4/+3) at 0.45 eV; (+3/+2) at 1.10 eV; (+2/+1) at 1.68 eV; (+1/0) at 2.03 eV; (0/−1) at 2.55 eV. A still larger cell might move (+5/+4), (+3/+2), (+2/+1) and (0/−1) by up to as much again, either way.", "At a charge of −1, it has 7 Si at 2.62 to 3.16 Å and 6 C at 2.65 to 3.16 Å, where C had 4 Si at 1.89 Å and 2 C at 3.08 Å, and lies 0.7 Å off the site, and 3 Si atoms have moved 0.9 to 1.0 Å away from the defect's site. At a charge of 0, with one unpaired electron and 42% of the atoms' spin on two Si, it has 7 Si at 2.62 to 3.16 Å and 6 C at 2.64 to 3.19 Å, where C had 4 Si at 1.89 Å and 2 C at 3.08 Å, and lies 0.7 Å off the site, and 3 Si atoms have moved 0.9 to 1.0 Å away from the defect's site. At a charge of +1, with two unpaired electrons and 44% of the atoms' spin on three Si, it has 7 Si at 2.61 to 3.16 Å and 5 C at 2.65 to 3.17 Å, where C had 4 Si at 1.89 Å and 1 C at 3.08 Å, and lies 0.7 Å off the site, and 3 Si atoms have moved 0.9 Å away from the defect's site. At a charge of +2, with one unpaired electron and 45% of the atoms' spin on one Si, it has 7 Si at 2.61 to 3.16 Å and 4 C at 2.64 to 2.76 Å, where C had 4 Si at 1.89 Å, and lies 0.7 Å off the site, and 3 Si atoms have moved 0.9 Å away from the defect's site. At a charge of +3, it has 6 Si at 2.49 to 2.92 Å and 4 C at 2.59 Å, where C had 4 Si at 1.89 Å, and lies 0.9 Å off the site, and 2 Si atoms have moved 1.0 Å away from the defect's site.", "At a charge of −1 the defect can capture a hole from the valence-band top, which frees 2.34 eV. The atoms then move, by 0.6 amu^½ Å in mass-weighted distance, and give 0.23 eV to phonons, so the emission peaks at 2.11 eV. That relaxation includes its change of +0.02 eV from the first supercell to the larger one in r²SCAN, since that cell changed the two charges' energies unequally. Of the first supercell's 0.21 eV, 0.08 eV is the correction for the cell's size, mostly for the ions' polarisation beyond it. The motion and its forces are only those within the cell. By the forces that set off that motion, the phonons' mean energy is 81 meV, and so the Huang–Rhys factor is 2.9. That makes the band 0.32 eV wide at half its height in the cold, and 0.34 eV at 300 K. The two states' parabolas cross 4.8 eV up, which is the classical barrier to capture without light. Any error in HSE06's gap passes into these energies. Stiff modes rule the phonons' mean energy, so the Huang–Rhys factor is a lower bound. In our tests of an earlier version of this method in GaN, emission peaks were 0.15 to 0.9 eV too low, or 4 to 26% of its gap.", "Where La has a partly filled d or f shell, its levels are less sure, since r²SCAN misplaces such a shell. The spin isn't settled, since in the first supercell, with two unpaired electrons the charge of +5 lies only about 0.01 eV higher than with none; and with two unpaired electrons the charge of +3 lies only about 0.09 eV higher than with none; and with three unpaired electrons the charge of +2 lies only about 0.08 eV higher than with one; and with no unpaired electrons the charge of +1 lies only about 0.04 eV higher than with two. That near the valence-band top, and at so high a charge, (+5/+4) may not lie in the gap at all, given the error of the correction for the cell's size. At a charge of +5 the correction for the cell's size is 5.9 eV. It takes the charge as a point, and hasn't been tested here at so high a charge, so what rests on that state is less sure than usual.", "With the Fermi level at the valence-band top, the formation energy is 8.78 eV at a charge of +7 and 22.91 eV at −3. By these runs those charges are never stable, and in a larger cell the defect may not keep them.", "The supercell's shape and volume were held, and the strain around this La reaches its images, so the formation energies may be too high or too low.", "At a charge of +6, where it isn't stable, the last carriers may be the band's own, which only so small a cell holds near the defect. The size correction reaches 8.1 eV in the first supercell, so the energy at a charge of +6, +5, +4 and +3 is less sure. The level (+5/+4) lies inside r²SCAN's own valence band, and would leave the gap if it moved with that edge to HSE06's. The charge +1 is stable by only 0.11 eV, which is within this method's error, so it may not be stable at all. Its structure at a charge of +5 and +4 isn't described here, and may differ by bonds that are broken or made. HSE06 often makes so wide a gap too narrow, by a few tenths of an eV or, in the widest, by over 2 eV, so levels may lie further from one edge or both than is given, and one just inside the true gap may be missed. The edges' error also passes into the formation energies of charged states, and of those with a shallow or localised carrier.", "The chemical potentials rest on energies at 0 K in r²SCAN, by our DFT code, of the elements, the host and any competing phases, each relaxed within its symmetry and searched for lower magnetic states in small cells. Those phases were picked from lists of known and predicted crystals by earlier calculations and learned potentials' estimates, so one may have been missed. Unmeasured cells that seem to be only the host with a little of the guest weren't counted.", "The potentials depend on a compound of which our lists have no measured structure. If it isn't really so stable, the defect would usually cost less."], "on HSE06": ["Our DFT code then relaxed the perfect cell and 15 of the defect's structures in HSE06, on the same lattice. The perfect cell's atoms hardly moved. The valence-band top and the gap of 3.14 eV are HSE06's by our DFT code for the crystal's own cell, whose atoms were relaxed likewise, but on a k-mesh and with its symmetry kept. That hardly changed the gap.", "At each structure's end our DFT code searched for a lower electronic state, with the net spin free. The atoms were held in that search, so it can miss a state that is lower only once they have moved. At a charge of +1 the state that counts is that search's, with opposed moments and no net spin, and lies 0.10 eV below the state with no net spin from which the search began, which is part of its gain on relaxing.", "With r²SCAN, VASP also relaxed the states that are stable or nearly so in a larger supercell, of 184 atoms whose images lie 13.0 Å apart, and corrected them likewise. That changed their energies by −0.15 eV at +5, 0.00 eV at +4, +0.06 eV at +3, −0.05 eV at +2, +0.05 eV at +1, +0.02 eV at 0 and −0.18 eV at −1. HSE06 wasn't run in that cell, and its energies at those charges are given the same changes. A still larger cell might move a level by up to as much again, either way. Any other charge takes the change of the nearest one that was repeated.", "As the Fermi level rises through the gap, the defect's charge goes from +5 to +3, then +2, then +1, then 0, then −1. (+5/+3) lies 0.25 eV above the valence-band top and 2.88 eV below the conduction-band bottom.", "Counting from the valence-band top, the study from r²SCAN's energies, in the same gap, has (+5/+4) at 0.24 eV; (+4/+3) at 0.50 eV; (+3/+2) at 0.99 eV; (+2/+1) at 1.78 eV; (+1/0) at 2.00 eV; (0/−1) at 2.34 eV.", "At a charge of −1, it has 7 Si at 2.63 to 3.15 Å and 6 C at 2.64 to 3.16 Å, where C had 4 Si at 1.89 Å and 2 C at 3.08 Å, and lies 0.7 Å off the site, and 3 Si atoms have moved 0.9 to 1.0 Å away from the defect's site. At a charge of 0, with one unpaired electron, it has 7 Si at 2.60 to 3.15 Å and 4 C at 2.63 to 2.71 Å, where C had 4 Si at 1.89 Å, and lies 0.7 Å off the site, and 3 Si atoms have moved 0.9 to 1.0 Å away from the defect's site. At a charge of +1, it has 6 Si at 2.60 to 3.06 Å and 4 C at 2.65 to 2.70 Å, where C had 4 Si at 1.89 Å, and lies 0.7 Å off the site, and 3 Si atoms have moved 0.9 to 1.0 Å away from the defect's site. At a charge of +2, with one unpaired electron and 37% of the atoms' spin on three Si, it has 6 Si at 2.60 to 3.08 Å and 4 C at 2.64 to 2.73 Å, where C had 4 Si at 1.89 Å, and lies 0.7 Å off the site, and 3 Si atoms have moved 0.9 to 1.0 Å away from the defect's site. At a charge of +3, it has 6 Si at 2.48 to 2.90 Å and 4 C at 2.58 Å, where C had 4 Si at 1.89 Å, and lies 0.9 Å off the site, and 2 Si atoms have moved 1.0 Å away from the defect's site.", "The defect's own relaxation in HSE06 gained 0.02 eV at +7, 0.02 eV at +6, 0.04 eV at +5, 0.02 eV at +4, 0.03 eV at +3, 0.03 eV at +2, 0.11 eV at +1, 0.01 eV at 0, 0.01 eV at −1, 0.01 eV at −2 and 0.02 eV at −3.", "That relaxation includes its change of +0.02 eV from the first supercell to the larger one in r²SCAN, since that cell changed the two charges' energies unequally. Of the first supercell's 0.26 eV, 0.08 eV is the correction for the cell's size, mostly for the ions' polarisation beyond it. The motion and its forces are only those within the cell. By the forces that set off that motion, the phonons' mean energy is 81 meV, and so the Huang–Rhys factor is 3.4. That makes the band 0.35 eV wide at half its height in the cold, and 0.37 eV at 300 K. The two states' parabolas cross 3.4 eV up, which is the classical barrier to capture without light. Any error in HSE06's gap passes into these energies. Stiff modes rule the phonons' mean energy, so the Huang–Rhys factor is a lower bound. This hybrid's light, as it's calculated here, wasn't checked against measurement.", "Where La has a partly filled d or f shell, its levels are less sure, since its starting structures and spins come from semilocal functionals, and a hybrid too can misplace such a shell. That near the valence-band top, and at so high a charge, (+5/+3) may not lie in the gap at all, given the error of the correction for the cell's size. At a charge of +5 the correction for the cell's size is 4.7 eV. It takes the charge as a point, and hasn't been tested here at so high a charge, so what rests on that state is less sure than usual.", "HSE06 often makes so wide a gap too narrow, by a few tenths of an eV or, in the widest, by over 2 eV, so levels may lie further from one edge or both than is given, and one just inside the true gap may be missed."], "on DD-RSH-CAM": ["Our DFT code then relaxed the perfect cell and 15 of the defect's structures in DD-RSH-CAM, on the same lattice. The perfect cell's atoms hardly moved. The valence-band top and the gap of 3.34 eV are DD-RSH-CAM's by our DFT code for the crystal's own cell, whose atoms were relaxed likewise, but on a k-mesh and with its symmetry kept. That hardly changed the gap. DD-RSH-CAM's share of exact exchange falls from 100% at short range to 15% at long range, which is the inverse of the crystal's electronic permittivity, and is half way between at 0.3 Å.", "At each structure's end our DFT code searched for a lower electronic state, with the net spin free. The atoms were held in that search, so it can miss a state that is lower only once they have moved. At a charge of +1 the state that counts is that search's, with opposed moments and no net spin, and lies 0.07 eV below the state with no net spin from which the search began, which is part of its gain on relaxing.", "With r²SCAN, VASP also relaxed the states that are stable or nearly so in a larger supercell, of 184 atoms whose images lie 13.0 Å apart, and corrected them likewise. That changed their energies by −0.15 eV at +5, 0.00 eV at +4, +0.06 eV at +3, −0.05 eV at +2, +0.05 eV at +1, +0.02 eV at 0 and −0.18 eV at −1. DD-RSH-CAM wasn't run in that cell, and its energies at those charges are given the same changes. A still larger cell might move a level by up to as much again, either way. Any other charge takes the change of the nearest one that was repeated.", "As the Fermi level rises through the gap, the defect's charge goes from +5 to +3, then +2, then +1, then 0, then −1. (+5/+3) lies 0.39 eV above the valence-band top and 2.95 eV below the conduction-band bottom. It takes more than one electron at once, but there the charge +4 lies 0.01 eV higher, so near that a negative U isn't shown. (+3/+2) lies 1.10 eV above the valence-band top and 2.24 eV below the conduction-band bottom. (+2/+1) lies 1.83 eV above the valence-band top and 1.51 eV below the conduction-band bottom. (+1/0) lies 2.08 eV above the valence-band top and 1.26 eV below the conduction-band bottom. (0/−1) lies 2.37 eV above the valence-band top and 0.97 eV below the conduction-band bottom.", "Counting from the valence-band top, the study from r²SCAN's energies, in HSE06's gap of 3.1 eV, has (+5/+4) at 0.24 eV; (+4/+3) at 0.50 eV; (+3/+2) at 0.99 eV; (+2/+1) at 1.78 eV; (+1/0) at 2.00 eV; (0/−1) at 2.34 eV. That puts (+5/+4) 2.90 eV, (+4/+3) 2.63 eV, (+3/+2) 2.15 eV, (+2/+1) 1.36 eV, (+1/0) 1.14 eV and (0/−1) 0.80 eV below HSE06's conduction-band bottom.", "At a charge of −1, it has 7 Si at 2.63 to 3.16 Å and 6 C at 2.65 to 3.16 Å, where C had 4 Si at 1.89 Å and 2 C at 3.08 Å, and lies 0.7 Å off the site, and 3 Si atoms have moved 0.9 to 1.0 Å away from the defect's site. At a charge of 0, with one unpaired electron, it has 7 Si at 2.62 to 3.16 Å and 6 C at 2.64 to 3.19 Å, where C had 4 Si at 1.89 Å and 2 C at 3.08 Å, and lies 0.7 Å off the site, and 3 Si atoms have moved 0.9 to 1.0 Å away from the defect's site. At a charge of +1, it has 6 Si at 2.60 to 3.06 Å and 4 C at 2.65 to 2.70 Å, where C had 4 Si at 1.89 Å, and lies 0.7 Å off the site, and 3 Si atoms have moved 0.9 to 1.0 Å away from the defect's site. At a charge of +2, with one unpaired electron and 37% of the atoms' spin on three Si, it has 6 Si at 2.60 to 3.08 Å and 4 C at 2.65 to 2.73 Å, where C had 4 Si at 1.89 Å, and lies 0.7 Å off the site, and 3 Si atoms have moved 0.9 to 1.0 Å away from the defect's site. At a charge of +3, it has 6 Si at 2.48 to 2.88 Å and 4 C at 2.57 Å, where C had 4 Si at 1.89 Å, and lies 0.9 Å off the site, and 2 Si atoms have moved 1.0 Å away from the defect's site.", "The defect's own relaxation in DD-RSH-CAM gained 0.02 eV at +7, 0.02 eV at +6, 0.04 eV at +5, 0.01 eV at +4, 0.03 eV at +3, 0.02 eV at +2, 0.08 eV at +1, 0.01 eV at 0, 0.01 eV at −1, 0.01 eV at −2 and 0.02 eV at −3.", "At a charge of −1 the defect can capture a hole from the valence-band top, which frees 2.37 eV. The atoms then move, by 0.6 amu^½ Å in mass-weighted distance, and give 0.27 eV to phonons, so the emission peaks at 2.09 eV. That relaxation includes its change of +0.02 eV from the first supercell to the larger one in r²SCAN, since that cell changed the two charges' energies unequally. Of the first supercell's 0.25 eV, 0.08 eV is the correction for the cell's size, mostly for the ions' polarisation beyond it. The motion and its forces are only those within the cell. By the forces that set off that motion, the phonons' mean energy is 80 meV, and so the Huang–Rhys factor is 3.4. That makes the band 0.35 eV wide at half its height in the cold, and 0.36 eV at 300 K. The two states' parabolas cross 4.0 eV up, which is the classical barrier to capture without light. Any error in DD-RSH-CAM's gap passes into these energies. Stiff modes rule the phonons' mean energy, so the Huang–Rhys factor is a lower bound. This hybrid's light, as it's calculated here, wasn't checked against measurement.", "Where La has a partly filled d or f shell, its levels are less sure, since its starting structures and spins come from semilocal functionals, and a hybrid too can misplace such a shell. At a charge of +5 the correction for the cell's size is 4.7 eV. It takes the charge as a point, and hasn't been tested here at so high a charge, so what rests on that state is less sure than usual."]}, "run_times": ["HSE06 single point, with a search for lower states, in our DFT code (96 atoms): 147 s on 8 vCPUs (AMD EPYC).", "HSE06 relaxation, with a search for lower states, in our DFT code (96 atoms): 65 s on 8 vCPUs (AMD EPYC).", "HSE06 band edges of the host in our DFT code, 2 runs (8 atoms): 6 to 9 s each on 16 vCPUs (AMD EPYC).", "HSE06 relaxation of the host's own cell in our DFT code (8 atoms): 11 s on 8 vCPUs (AMD EPYC).", "HSE06 relaxation, with a search for lower states, in our DFT code, 15 runs (96 atoms): 12 to 29 s each on one H200.", "DD-RSH-CAM single point, with a search for lower states, in our DFT code (96 atoms): 237 s on 8 vCPUs (AMD EPYC).", "DD-RSH-CAM relaxation, with a search for lower states, in our DFT code (96 atoms): 75 s on 8 vCPUs (AMD EPYC).", "DD-RSH-CAM band edges of the host in our DFT code, 2 runs (8 atoms): 7 to 9 s each on 16 vCPUs (AMD EPYC).", "DD-RSH-CAM relaxation of the host's own cell in our DFT code (8 atoms): 19 s on 8 vCPUs (AMD EPYC).", "DD-RSH-CAM relaxation, with a search for lower states, in our DFT code, 15 runs (96 atoms): 19 to 55 s each on one H200.", "HSE06 single point, with a search for lower states, in our DFT code (96 atoms): 11 s on one H200.", "DD-RSH-CAM single point, with a search for lower states, in our DFT code (96 atoms): 21 s on one H200.", "HSE06 single point of a reference in our DFT code, 2 runs (4 atoms): 16 to 84 s each on 8 vCPUs (AMD EPYC).", "r²SCAN single point, with a search for lower states, in our DFT code, 8 runs (96 atoms): 39 to 172 s each on 8 vCPUs (AMD EPYC, Intel Xeon).", "r²SCAN single point of a reference in our DFT code, 2 runs (4 atoms): 4 to 6 s each on 8 vCPUs (AMD EPYC).", "G₀W₀ of the host in our DFT code (8 atoms): 7 s on 16 vCPUs (AMD EPYC).", "G₀W₀ of a doped supercell in our DFT code, 3 runs (96 atoms): 68 to 208 s each on 16 vCPUs (Intel Xeon)."]}